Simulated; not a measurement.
{"formula": "ZnIn2Se3S", "space_group": "P1", "property": "electronic permittivity and Born charges", "method": {"name": "HSE06 perturbation theory, with the ions held, on the structure from r²SCAN+rVV10", "program": "dft", "known_error": "In our tests of HSE06 on 19 crystals without moments, the electronic permittivity was typically 2% from the measured one, and at worst 35% too low."}, "notes": ["The indices and the reflectance, at normal incidence, hold well below the gap and above the vibrations, and the polarisability is by Clausius and Mossotti's relation. A single permittivity is a mean over directions, and the single index and the reflectance follow from the mean electronic permittivity. The principal indices are listed lowest first, and the birefringence is their spread.", "Tensors have x along a and y in the plane of a and b, and a Born tensor is that of the atom at its site's listed position, with a row for each direction of the field. An element's sites are numbered in the structure's order.", "The structure's stability wasn't tested in HSE06.", "The remaining notes are on the crystal's structure and ground state.", "The gap in r²SCAN+rVV10 is typically 20 to 30% too narrow, by our tests."], "caution": "Some of these results are doubtful; see the notes after them.", "values": {"electronic_permittivity": 6.24, "refractive_index": 2.5, "principal_refractive_indices": [2.479, 2.504, 2.511], "birefringence": 0.032, "reflectance_below_the_gap": 0.183, "electronic_polarisability_Å3_per_formula_unit": 27.6, "electronic_permittivity_tensor": [[6.23, -0.06, 0.05], [-0.06, 6.24, 0.03], [0.05, 0.03, 6.25]], "born_charges_e": [{"site": "Zn", "mean": 2.06, "tensor": [[2.17, -0.42, -0.02], [0.43, 2.11, 0.01], [-0.02, 0.04, 1.91]]}, {"site": "In1", "mean": 2.81, "tensor": [[2.83, 0.59, 0.01], [-0.55, 2.91, -0.04], [0.04, -0.05, 2.69]]}, {"site": "In2", "mean": 2.82, "tensor": [[2.58, -0.23, 0], [0.19, 2.6, 0], [-0.04, -0.05, 3.29]]}, {"site": "Se1", "mean": -1.86, "tensor": [[-1.9, -0.4, 0.5], [-0.45, -1.78, -0.37], [0.37, -0.27, -1.89]]}, {"site": "Se2", "mean": -1.82, "tensor": [[-1.72, 0.44, 0.36], [0.4, -1.86, 0.37], [0.38, 0.42, -1.89]]}, {"site": "Se3", "mean": -1.84, "tensor": [[-1.89, -0.42, -0.47], [-0.43, -1.77, 0.5], [-0.39, 0.36, -1.86]]}, {"site": "S", "mean": -2.18, "tensor": [[-2.08, 0.44, -0.39], [0.41, -2.22, -0.47], [-0.33, -0.45, -2.24]]}]}, "structure": {"cell": {"a": 5.64, "b": 5.649, "c": 6.952, "alpha": 66.15, "beta": 66.18, "gamma": 89.61}, "sites": [["Zn", "1a", 0, 0, 0], ["In", "1a", 0.5071, 0.4895, 0.0034], ["In", "1a", 0.756, 0.2444, 0.5091], ["Se", "1a", 0.1366, 0.0735, 0.2685], ["Se", "1a", 0.3513, 0.8616, 0.7384], ["Se", "1a", 0.6067, 0.6475, 0.2692], ["S", "1a", 0.9011, 0.3707, 0.7541]], "relaxed_in": "r²SCAN+rVV10", "starting_structure": "a calculated one from the Open Quantum Materials Database"}, "ground_state": {"method": "r²SCAN+rVV10", "program": "dft", "energy_above_hull_meV_per_atom": 10, "magnetic_order": "none"}, "notes_on_the_results": {"notes": ["Those differ slightly, which adds to the error of any difference between the runs, and can by itself fail a check.", "The field's k-mesh was a little too coarse. So HSE06's response is corrected by two thirds of the change that r²SCAN shows from that mesh to a converged one, since HSE06's electronic permittivity changed by about that share in our tests. Uncorrected, the mean electronic permittivity is 6.06."]}, "run_times": {"this_property": ["HSE06 single point (7 atoms, 36 k-points): 16 s on 16 vCPUs (AMD EPYC).", "HSE06 DFPT permittivity and Born charges with their ground state (7 atoms, 36 k-points): 11 min on 16 vCPUs (AMD EPYC).", "r²SCAN DFPT permittivity and Born charges with their ground state (7 atoms, 36 k-points): 54 s on 16 vCPUs (AMD EPYC).", "r²SCAN DFPT permittivity and Born charges with their ground state (7 atoms, 96 k-points, 294-point k-mesh for the density and further k-points of its own for the field's response): 84 s on 16 vCPUs (AMD EPYC).", "Together these used 3.6 vCPU-hours."]}}